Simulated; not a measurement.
{"material": "amorphous SiO₂/largely crystalline HfO₂ with an oxide layer of 50% Hg and 50% Zr", "family": "dipole layers between amorphous silica and largely crystalline hafnia", "design": {"dopant": "Zr", "codopant": "Hg", "share": 50}, "added_cations_1e14_per_cm2": {"Hg": 3.63, "Zr": 3.63}, "method": "Learned potentials made this structure. NEP89 quenched the two films, and PET-MAD relaxed them, and then, with every mass set to 25 u, melted the middle of the stack at 5000 K, held it at 3200 K for 4.5 ps, cooled it to 1400 K in 9 ps and then to 100 K, and relaxed it. r²SCAN at 500 eV (PAW, Γ point, dipole correction) then relaxed it for up to 12 steps, towards 0.12 eV/Å. Atoms tagged 0 stayed where the potentials put them, and those tagged 2 moved as one body. The undoped stacks' and crystalline oxides' values were calculated beforehand in the DFT code, with the same PAW files. A threshold shift is the vacuum step of a blank, which is the same stack with a layer of HfO₂, less this stack's.", "check_against_measurements": "This method missed its check: for six elements, differences between mean shifts were 0.32 V off, where 0.25 was allowed and predicting no change gives 0.44. That supports a large change's direction, and not its size. The other quantities are unchecked. No measured shift was compared for Hg. No measured shift was compared for Zr.", "limits": "There is no silicon channel, gate metal or fixed charge, and the layer was put at the interface by hand. The potentials have no explicit long-range electrostatics. PET-MAD's energies favour large dipoles more than r²SCAN's do, so it probably exaggerates differences between layers. The slab's free faces can set its gap. The melt's height is fixed by an assumed volume for each oxide, which the added thickness mostly repeats.", "note": "This is one small glass. Its step scatters from glass to glass by 0.6 to 1.2 V, depending on the layer, so only the mean of many is a prediction. A state's shares are as the DFT code divides it among the atoms, and another division would give other shares.", "zero_of_the_shifts": "The blank only adds HfO₂ to HfO₂, which should shift nothing, yet its vacuum step lies 0.26 ± 0.05 V from that of the stack with no layer, for an unknown cause. So the zero of these shifts is unsure by about that much, and those from the blank were mostly more negative than the measured ones.", "r2SCAN": {"vacuum_step_hafnia_less_silica_eV": -0.619, "slab_gap_eV": 2.783, "highest_filled_state_shares": {"O": 0.95, "Si": 0.0, "Hf": 0.05, "Hg": 0.0, "Zr": 0.0}, "lowest_empty_state_shares": {"O": 0.49, "Si": 0.07, "Hf": 0.0, "Hg": 0.42, "Zr": 0.02}, "threshold_shift_V": -1.084, "largest_force_left_eV_per_angstrom": 0.1, "dopants": {"Hg": {"effective_coordination_number": 2.15, "oxygen_bond_angstrom": 2.045, "share_of_its_oxygens_on_Si": 0.88, "share_of_its_oxygens_on_Hf": 0.12}, "Zr": {"effective_coordination_number": 4.6, "oxygen_bond_angstrom": 2.039, "share_of_its_oxygens_on_Si": 0.56, "share_of_its_oxygens_on_Hf": 0.38}}, "Si_O_Si_bridges": 38, "oxygens_on_one_Si": 20, "O_O_bonds": 0}, "structure_from_the_learned_potentials": {"cell_angstrom": [10.5, 10.5, 29.0], "elements": "O O O O O Si Si Si Si O Si Si O O O O O O O O Si Si O O Si Si O O O O Si O O Si Si O O Si O O Si Si Si Si O Si O O O O O O Si Si O O O Si O O O O O Si O O O O O Si O O Hf O Hf Hf Hf Hf O O O O O O O O O O O Hf O O O O O O O O O O O O O O Hf Hf Hf O O O O O Hf Hf Hf O O O O O Hf Hf Hf Hf Hf Hf O Hf O Hf Hf O O O O O Hf Hf O O Hf O O O Hg O O O O O Hg O O Zr O Zr O O O Zr O Hg Zr Hg", "tags": "01101001111001001110010101100011110000111111101110000111000000000011100122111121112121122122212112121221121221212121121212212222112211112122211211111111111111111111", "positions_angstrom": [[1.5, 6.109, 8.641], [0.11, 1.434, 11.777], [2.879, 8.823, 11.726], [9.453, 1.032, 5.314], [1.534, 6.542, 11.783], [4.208, 8.184, 6.319], [9.647, 2.476, 6.109], [0.419, 8.915, 14.966], [2.988, 7.228, 11.557], [7.711, 9.714, 11.493], [7.563, 3.807, 9.547], [3.072, 6.487, 8.508], [7.533, 4.379, 8.011], [0.434, 7.32, 15.511], [8.498, 3.562, 5.696], [2.8, 2.696, 7.633], [2.13, 1.584, 9.893], [1.605, 4.018, 11.015], [7.086, 4.919, 10.595], [9.347, 2.106, 7.672], [7.524, 4.675, 6.424], [0.575, 5.285, 11.39], [7.769, 8.031, 7.753], [2.966, 2.101, 12.401], [6.704, 9.218, 7.783], [0.178, 6.89, 9.012], [10.176, 5.144, 12.732], [3.265, 4.152, 5.549], [8.193, 6.123, 6.04], [9.105, 8.671, 5.513], [2.632, 2.75, 10.959], [5.653, 2.41, 13.084], [9.11, 0.695, 9.828], [7.228, 2.135, 13.435], [9.963, 10.041, 5.826], [0.976, 9.902, 5.306], [5.645, 8.907, 6.598], [2.952, 1.328, 8.498], [5.564, 0.592, 10.992], [4.002, 0.898, 14.465], [6.159, 9.586, 10.847], [4.096, 2.244, 13.619], [9.273, 1.893, 10.994], [5.349, 3.046, 18.661], [10.098, 5.829, 10.145], [2.338, 2.895, 6.077], [8.071, 2.122, 12.066], [3.563, 6.745, 10.067], [5.783, 5.544, 15.53], [3.351, 7.867, 7.672], [0.69, 3.065, 5.945], [9.98, 10.101, 7.448], [4.397, 5.188, 6.187], [5.234, 1.742, 9.897], [6.095, 9.068, 9.315], [7.686, 6.968, 13.449], [5.934, 4.643, 5.984], [2.359, 10.478, 5.921], [3.961, 5.355, 7.756], [3.424, 9.337, 5.499], [2.252, 0.192, 7.554], [2.692, 1.472, 5.327], [4.458, 0.77, 8.762], [8.807, 7.499, 6.646], [10.143, 7.243, 7.509], [4.354, 6.725, 5.572], [0.462, 8.296, 9.763], [9.031, 3.239, 10.074], [6.564, 2.496, 9.436], [9.003, 0.622, 8.229], [7.481, 0.161, 7.8], [5.851, 9.148, 14.8], [3.855, 4.846, 23.265], [5.005, 3.095, 23.69], [7.86, 8.257, 19.443], [7.336, 4.369, 16.271], [10.191, 6.737, 17.447], [10.472, 10.073, 18.076], [10.255, 3.105, 23.694], [4.476, 1.651, 18.793], [6.797, 6.607, 20.14], [1.655, 3.168, 19.842], [2.563, 3.103, 23.64], [6.195, 8.347, 18.08], [5.325, 4.846, 21.876], [1.289, 10.118, 19.962], [1.104, 8.239, 18.037], [5.324, 8.348, 21.873], [10.251, 10.104, 23.689], [5.264, 10.14, 18.456], [7.81, 10.102, 23.639], [7.852, 8.352, 21.682], [5.326, 1.349, 21.871], [5.968, 3.146, 17.178], [2.56, 10.1, 23.636], [9.191, 6.451, 19.249], [3.932, 9.945, 17.002], [2.604, 1.355, 21.681], [3.759, 9.908, 19.737], [2.602, 8.353, 21.677], [8.9, 5.842, 15.885], [5.002, 10.098, 23.686], [5.0, 6.596, 23.688], [6.902, 0.753, 17.94], [5.116, 6.705, 17.424], [1.19, 10.104, 22.163], [2.606, 1.229, 19.563], [7.853, 4.85, 21.684], [10.251, 6.601, 23.69], [9.706, 8.637, 13.827], [7.808, 6.605, 23.639], [1.337, 1.351, 18.043], [6.444, 3.099, 22.164], [8.107, 1.238, 19.567], [1.194, 3.105, 22.165], [7.645, 3.171, 14.625], [8.764, 4.044, 17.734], [7.855, 1.354, 21.683], [6.641, 10.081, 20.08], [7.812, 3.102, 23.641], [2.594, 5.105, 19.073], [3.853, 8.348, 23.262], [9.103, 8.351, 23.267], [7.919, 4.925, 19.511], [6.44, 6.598, 22.165], [9.106, 4.851, 23.268], [2.559, 6.603, 23.632], [3.858, 1.348, 23.265], [3.79, 6.96, 18.925], [10.499, 3.044, 18.439], [6.441, 10.1, 22.164], [0.074, 8.353, 21.877], [4.33, 4.142, 19.23], [6.61, 3.021, 19.79], [1.532, 6.555, 20.087], [6.696, 5.532, 17.92], [9.107, 1.354, 23.268], [2.425, 8.314, 19.58], [0.076, 1.357, 21.877], [2.604, 4.848, 21.679], [1.188, 6.602, 22.161], [9.265, 3.043, 19.98], [3.465, 5.27, 16.991], [0.074, 4.852, 21.875], [9.338, 8.867, 10.713], [9.38, 1.375, 17.954], [4.044, 7.465, 15.776], [7.552, 0.596, 14.008], [3.958, 6.413, 12.689], [1.899, 9.241, 14.424], [1.429, 10.283, 11.785], [3.717, 3.651, 14.334], [5.661, 8.607, 12.017], [3.897, 5.502, 15.044], [10.455, 9.997, 16.053], [3.844, 9.487, 15.129], [9.034, 8.42, 17.714], [4.176, 2.945, 10.345], [0.85, 4.944, 17.929], [9.475, 6.503, 14.074], [9.132, 9.988, 19.682], [5.574, 5.632, 11.648], [7.163, 8.886, 13.444], [7.384, 0.688, 16.02]]}, "structure_after_r2SCAN": {"cell_angstrom": [10.5, 10.5, 29.0], "elements": "O O O O O Si Si Si Si O Si Si O O O O O O O O Si Si O O Si Si O O O O Si O O Si Si O O Si O O Si Si Si Si O Si O O O O O O Si Si O O O Si O O O O O Si O O O O O Si O O Hf O Hf Hf Hf Hf O O O O O O O O O O O Hf O O O O O O O O O O O O O O Hf Hf Hf O O O O O Hf Hf Hf O O O O O Hf Hf Hf Hf Hf Hf O Hf O Hf Hf O O O O O Hf Hf O O Hf O O O Hg O O O O O Hg O O Zr O Zr O O O Zr O Hg Zr Hg", "tags": "01101001111001001110010101100011110000111111101110000111000000000011100122111121112121122122212112121221121221212121121212212222112211112122211211111111111111111111", "positions_angstrom": [[1.5, 6.109, 8.641], [-0.048, 1.343, 11.83], [2.715, 8.649, 11.992], [9.453, 1.032, 5.314], [1.377, 6.392, 11.708], [4.208, 8.184, 6.319], [9.647, 2.476, 6.109], [-0.142, 8.522, 14.821], [2.838, 7.09, 11.577], [7.56, 9.486, 11.474], [7.506, 3.797, 9.552], [3.072, 6.487, 8.508], [7.533, 4.379, 8.011], [-0.128, 6.924, 15.339], [8.498, 3.562, 5.696], [2.8, 2.696, 7.633], [2.006, 1.505, 9.806], [1.494, 3.896, 10.959], [7.011, 4.944, 10.55], [9.347, 2.106, 7.672], [7.524, 4.675, 6.424], [0.43, 5.14, 11.288], [7.769, 8.031, 7.753], [2.736, 1.802, 12.266], [6.704, 9.218, 7.783], [0.154, 6.85, 8.999], [9.983, 4.907, 12.577], [3.265, 4.152, 5.549], [8.193, 6.123, 6.04], [9.105, 8.671, 5.513], [2.491, 2.616, 10.903], [5.361, 2.152, 13.014], [9.046, 0.622, 9.828], [6.93, 1.81, 13.331], [9.963, 10.041, 5.826], [0.976, 9.902, 5.306], [5.645, 8.907, 6.598], [2.952, 1.328, 8.498], [5.53, 0.507, 10.965], [3.701, 0.467, 14.226], [6.045, 9.478, 10.783], [3.815, 1.883, 13.52], [9.128, 1.784, 11.023], [4.703, 2.581, 18.4], [10.013, 5.723, 10.02], [2.338, 2.895, 6.077], [7.84, 1.894, 12.006], [3.496, 6.756, 10.082], [5.225, 5.151, 15.352], [3.351, 7.867, 7.672], [0.69, 3.065, 5.945], [9.98, 10.101, 7.448], [4.397, 5.188, 6.187], [5.19, 1.707, 9.93], [6.011, 9.022, 9.245], [7.229, 6.561, 13.236], [5.934, 4.643, 5.984], [2.359, 10.478, 5.921], [3.961, 5.355, 7.756], [3.424, 9.337, 5.499], [2.252, 0.192, 7.554], [2.692, 1.472, 5.327], [4.458, 0.77, 8.762], [8.807, 7.499, 6.646], [10.143, 7.243, 7.509], [4.354, 6.725, 5.572], [0.396, 8.23, 9.807], [8.929, 3.169, 10.142], [6.48, 2.511, 9.449], [9.003, 0.622, 8.229], [7.481, 0.161, 7.8], [5.464, 8.709, 14.658], [3.154, 4.341, 23.042], [4.304, 2.59, 23.467], [7.168, 7.778, 19.233], [6.76, 3.968, 16.101], [9.554, 6.279, 17.29], [9.797, 9.602, 17.913], [9.554, 2.6, 23.471], [3.802, 1.211, 18.574], [6.108, 6.119, 19.92], [1.01, 2.684, 19.602], [1.862, 2.598, 23.418], [5.514, 7.882, 17.876], [4.624, 4.342, 21.653], [0.607, 9.628, 19.752], [0.441, 7.784, 17.827], [4.623, 7.843, 21.651], [9.55, 9.599, 23.466], [4.605, 9.686, 18.206], [7.109, 9.597, 23.417], [7.151, 7.847, 21.459], [4.625, 0.845, 21.648], [5.366, 2.701, 16.93], [1.859, 9.595, 23.414], [8.542, 5.984, 19.074], [3.384, 9.588, 16.66], [1.903, 0.85, 21.459], [3.067, 9.424, 19.435], [1.901, 7.849, 21.454], [8.345, 5.427, 15.711], [4.301, 9.594, 23.464], [4.299, 6.092, 23.466], [6.224, 0.324, 17.747], [4.489, 6.22, 17.268], [0.489, 9.6, 21.941], [1.938, 0.743, 19.34], [7.152, 4.346, 21.462], [9.55, 6.096, 23.467], [9.17, 8.235, 13.653], [7.107, 6.1, 23.417], [0.671, 0.843, 17.833], [5.743, 2.594, 21.941], [7.433, 0.768, 19.368], [0.493, 2.6, 21.943], [7.353, 2.826, 14.515], [8.139, 3.591, 17.555], [7.154, 0.849, 21.46], [5.948, 9.59, 19.857], [7.111, 2.597, 23.418], [1.928, 4.634, 18.821], [3.152, 7.843, 23.04], [8.402, 7.847, 23.045], [7.279, 4.454, 19.325], [5.739, 6.094, 21.942], [8.405, 4.346, 23.046], [1.858, 6.099, 23.41], [3.157, 0.843, 23.042], [3.106, 6.486, 18.716], [9.846, 2.556, 18.228], [5.74, 9.595, 21.941], [-0.626, 7.849, 21.655], [3.716, 3.741, 18.899], [5.937, 2.543, 19.556], [0.841, 6.052, 19.845], [6.107, 5.092, 17.726], [8.406, 0.849, 23.046], [1.747, 7.821, 19.377], [-0.625, 0.852, 21.655], [1.903, 4.344, 21.457], [0.488, 6.098, 21.938], [8.618, 2.553, 19.779], [2.798, 4.877, 16.713], [-0.627, 4.348, 21.653], [9.232, 8.733, 10.725], [8.704, 0.901, 17.756], [3.515, 7.083, 15.596], [7.136, 0.256, 13.866], [3.744, 6.163, 12.656], [1.325, 8.924, 14.3], [1.253, 10.169, 11.954], [3.327, 3.238, 14.238], [5.419, 8.445, 11.838], [3.351, 5.132, 14.818], [9.783, 9.56, 15.884], [3.393, 9.032, 14.831], [8.356, 7.934, 17.517], [4.067, 2.85, 10.383], [0.201, 4.457, 17.694], [8.994, 6.077, 13.923], [8.445, 9.511, 19.484], [5.442, 5.485, 11.655], [6.84, 8.536, 13.356], [6.766, 0.302, 15.851]]}, "run_times": ["melt and quench of 2 cells with the learned potential PET-MAD, 64 runs (164 atoms): 2,432 to 6,068 s each on 4 vCPUs (AMD EPYC, Intel Xeon).", "r²SCAN relaxation, 117 runs (164 atoms): 139 to 2,108 s each on 16 vCPUs (AMD EPYC, Intel Xeon).", "HSE06 single point, 2 runs (164 atoms): 415 to 482 s each on 16 vCPUs (AMD EPYC)."]}